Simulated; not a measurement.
{"formula": "Li3NiCr3S8", "space_group": "R-3m", "property": "magnetic ground state among collinear orders", "method": {"name": "r²SCAN", "program": "dft", "known_error": "On insulators without a U in our tests, it told rightly whether a magnet has a net moment or is an antiferromagnet in 124 of 135, missed measured ordered moments by 0.4 μB on average, and gave an order to 9 of 22 that really have none. Its competing phases and elements may have used any of our builds. Put on one zero, their energies agreed within 0.13 meV per atom in nine of ten, but about one magnetic run in fifty ended in another state."}, "notes": ["The moments are spins alone, and a site's is that within a sphere whose radius is about 0.4 of its atom's shortest bond.", "A label such as S2 counts that element's sites, in the structure's order."], "caution": "Some of these results are doubtful; see the notes after them.", "structure": {"cell": {"a": 6.887, "c": 18.044}, "sites": [["Li", "9d", 0.5, 0, 0.5], ["Ni", "3a", 0, 0, 0], ["Cr", "9e", 0.5, 0, 0], ["S", "6c", 0, 0, 0.258], ["S", "18h", 0.1601, 0.8399, 0.0711]], "relaxed_in": "r²SCAN", "starting_structure": "a calculated one, made by putting other elements into a structure from the Materials Project or the Crystallography Open Database and relaxing it with the learned potential PET-OMat"}, "values": {"magnetic_order": "antiferromagnetic", "kind_of_order_is_decided_in_this_method": true, "net_moment_μB_per_formula_unit": 0.0, "site_moments_μB": {"Ni": [0.06, -0.06], "Cr": [2.67, -2.67], "S2": [0.06, -0.06, 0.0]}, "list_of_orders": [{"order": "spins opposed in 1/3 of the Cr–Cr pairs at 3.46 Å, 2/3 at 6.00 Å and 1/3 at 6.31 Å", "energy_meV_per_magnetic_atom": -11.9}, {"order": "the ground state's order (spins opposed in 2/3 of the Cr–Cr pairs at 3.46 Å, 1/3 at 6.00 Å and 1/3 at 6.31 Å)", "energy_meV_per_magnetic_atom": -11.6}, {"order": "spins opposed in 2/3 of the Cr–Cr pairs at 3.46 Å, 1/3 at 6.00 Å and 2/3 at 6.31 Å", "energy_meV_per_magnetic_atom": -11.1}, {"order": "spins opposed in none of the Cr–Cr pairs at 3.46 Å, none at 6.00 Å and all at 6.31 Å", "energy_meV_per_magnetic_atom": -0.4}, {"order": "parallel spins", "energy_meV_per_magnetic_atom": 0}]}, "ground_state": {"method": "r²SCAN", "program": "dft", "energy_above_hull_meV_per_atom": 48}, "notes_on_the_results": {"notes": ["By their coarse meshes of k-points, the list's energies can be several meV off.", "Spins are opposed in 2/3 of the Cr–Cr pairs at 3.44 Å. The spins form (110) layers 1.7 Å apart, two up and two down.", "This is the lowest state found from eight collinear starts. The list's distances and energies, per Cr, are from rougher runs with fewer k-points, on the structure relaxed from parallel spins. With the two compared states relaxed and with the full k-points, this state lies 16.6 meV per Cr below parallel spins. The order that is lowest in the list has no final run to set against this one, so the pattern of the opposed spins is in doubt. The list leaves out further states, from +4.7 up.", "By our own fit to the orders' energies, the couplings compete. So a non-collinear order, which this search leaves out, may be lower on the undistorted crystal, although this order's distortion can make up for that.", "In its magnetic order, a distortion shifts atoms by up to 0.02 Å, which is averaged out in the structure that is given.", "Without a U, the gap in r²SCAN of a compound with moments on an open d shell can be several times too narrow."]}}